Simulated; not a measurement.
{"formula": "Ba2Ag2ZnO2Se2", "space_group": "Cmce", "property": "Seebeck coefficient against doping and temperature", "of": {"carriers": "holes"}, "method": {"name": "Boltzmann equation at a constant relaxation time, on r²SCAN's bands with spin–orbit coupling", "program": "The DFT code and BoltzTraP2 26.3.1", "known_error": "In our only tests with gaps over 1 eV in r²SCAN, on three oxides and TiCoSb, whose gaps reach 2.2 eV, it fell short of all 14 measured coefficients, typically by a third. Our checks add no k-points between the lines that a note describes, so a value can occasionally be off by several times what they show, above all where many bands cross near an edge, as in a supercell."}, "notes": ["Each mass is that of one parabolic band with as many holes and the same conductivity or Seebeck coefficient.", "While one sign of carrier conducts, the coefficient depends on how the relaxation time changes with energy, and not on its length. The second set of values has scattering in proportion to the density of states, which in doped crystals missed measurements by more, nearly always falling short, and sometimes had the wrong sign.", "Doping only moves the Fermi level in the static crystal's bands, which is crude at 10²¹ per cm³. Phonon drag and polarons are left out, and whether the crystal can be so doped or so heated isn't calculated.", "The remaining notes are on the crystal's structure and ground state.", "r²SCAN puts Cu's and Ag's filled d levels too high, so such a compound's gap is typically 0.6 to 1.1 eV too narrow, and can close."], "caution": "Some of these results are doubtful; see the notes after them.", "values": {"net_doping_per_cm3": [1e+18, 1e+19, 1e+20, 1e+21], "seebeck_coefficient_microvolt_per_K": {"300 K": [498, 304, 138, 53], "600 K": [615, 418, 232, 93], "900 K": [681, 484, 291, 124]}, "seebeck_coefficient_with_scattering_by_density_of_states_microvolt_per_K": {"300 K": [422, 229, 77, 27], "600 K": [534, 337, 156, 50], "900 K": [598, 404, 215, 72]}, "seebeck_coefficient_by_axis_microvolt_per_K": {"a": {"300 K": [433, 236, 53, 63], "600 K": [541, 344, 168, 144], "900 K": [656, 466, 288, 202]}, "b": {"300 K": [501, 307, 140, 53], "600 K": [617, 420, 233, 93], "900 K": [681, 484, 291, 122]}, "c": {"300 K": [501, 307, 140, 53], "600 K": [617, 420, 233, 93], "900 K": [682, 484, 291, 123]}}, "conductivity_over_relaxation_time_1e18_per_ohm_m_s": {"300 K": [0.03, 0.3, 2.5, 18], "600 K": [0.023, 0.23, 2.1, 17], "900 K": [0.02, 0.2, 1.9, 16]}, "conductivity_over_relaxation_time_by_axis_1e18_per_ohm_m_s": {"a": {"300 K": [0.0039, 0.036, 0.18, 0.53], "600 K": [0.0016, 0.016, 0.12, 0.64], "900 K": [0.0011, 0.011, 0.095, 0.79]}, "b": {"300 K": [0.044, 0.43, 3.7, 26], "600 K": [0.034, 0.33, 3.2, 25], "900 K": [0.029, 0.29, 2.8, 24]}, "c": {"300 K": [0.044, 0.43, 3.7, 26], "600 K": [0.034, 0.33, 3.2, 25], "900 K": [0.029, 0.29, 2.8, 24]}}, "undoped_seebeck_coefficient_microvolt_per_K": {"900 K": -516}, "undoped_seebeck_coefficient_with_scattering_by_density_of_states_microvolt_per_K": {"900 K": -806}, "undoped_seebeck_coefficient_by_axis_microvolt_per_K": {"a": {"900 K": -884}, "b": {"900 K": -385}, "c": {"900 K": -384}}, "undoped_conductivity_over_relaxation_time_1e18_per_ohm_m_s": {"900 K": 0.00066}, "undoped_conductivity_over_relaxation_time_by_axis_1e18_per_ohm_m_s": {"a": {"900 K": 0.00052}, "b": {"900 K": 0.00073}, "c": {"900 K": 0.00073}}, "undoped_carriers_of_each_sign_per_cm3": {"900 K": 6600000000000000.0}, "fermi_level_below_the_valence_band_top_eV": {"300 K": [-0.08, -0.02, 0.06, 0.23], "600 K": [-0.24, -0.12, 0.01, 0.22], "900 K": [-0.42, -0.24, -0.05, 0.2]}, "conductivity_mass_in_electron_masses": {"300 K": [0.93, 0.95, 1.1, 1.6], "600 K": [1.2, 1.2, 1.3, 1.6], "900 K": [1.4, 1.4, 1.5, 1.8]}, "seebeck_mass_in_electron_masses": {"300 K": [1.0, 1.1, 1.2, 1.8], "600 K": [1.3, 1.3, 1.4, 1.7], "900 K": [1.4, 1.4, 1.5, 1.6]}, "highest_power_factor_over_relaxation_time_1e10_W_per_m_K2_s": {"300 K": 5.3, "600 K": 16, "900 K": 25}, "doping_at_that_power_factor_per_cm3": {"300 K": 8e+20, "600 K": 6e+20, "900 K": 7e+20}, "seebeck_coefficient_at_that_power_factor_microvolt_per_K": {"300 K": 62, "600 K": 117, "900 K": 149}, "with_a_coefficient_of_at_least_100_microvolt_per_K": {"highest_power_factor_over_relaxation_time_1e10_W_per_m_K2_s": {"300 K": 4.8}, "doping_at_that_power_factor_per_cm3": {"300 K": 1e+20}, "seebeck_coefficient_at_that_power_factor_microvolt_per_K": {"300 K": 136}}, "gap_of_these_bands_eV": 1.44}, "structure": {"cell": {"a": 20.159, "b": 6.063, "c": 6.063}, "sites": [["Ag", "8e", 0.25, 0.2476, 0.25], ["Ba", "8d", 0.4131, 0, 0], ["Zn", "4a", 0, 0, 0], ["O", "8f", 0, 0.2156, 0.2156], ["Se", "8d", 0.163, 0, 0]], "relaxed_in": "r²SCAN", "starting_structure": "a calculated one from the Materials Project"}, "ground_state": {"method": "r²SCAN", "program": "dft", "energy_above_hull_meV_per_atom": 21, "magnetic_order": "none"}, "notes_on_the_results": {"notes": ["The bands have a gap of 1.44 eV, against a gap of 1.53 eV without spin–orbit coupling.", "Within 0.3 eV of their top, the valence bands have maxima at Γ (one valley) and at Γ (one valley, 0.16 eV lower).", "The sums count the calculated bands' states within 1.2 eV of the band edges, with BoltzTraP2's limit on the Fermi function's argument (fd._FD_XMAX) set to 60. For the second set, our script finds the mean squared velocity at each energy in bins of 0.005 meV, on up to eight randomly shifted k-meshes.", "BoltzTraP2 interpolated the bands from 456 k-points that symmetry leaves distinct, and misses further points near the edges by about 1 meV. The crystal's lattice planes lie up to 10.1 Å apart, so each k-point near a band edge was put on a line of 16 across the zone, at right angles to those planes. As a check, the sums were repeated with lines of half as many, and with a Fourier series that is smoother from one line to the next, each time with other random shifts. That changes the given tables of Seebeck coefficients and conductivities by 1% or less, with a coefficient's size taken as at least 86 μV/K and at most 500.", "The undoped values hang on the gap, and the coefficient above all on the assumption that electrons and holes have the same relaxation time. At 900 K they hold only for a perfect crystal, since a real one's defects can outnumber so few carriers. At 300 and 600 K so few carriers cross the gap that they aren't given.", "The values without an axis are for grains of all orientations side by side. It can conduct under 5% as well along a as it does at best, so the coefficient there is of little use, and a few carriers of the other sign can set it.", "The highest power factor is sought among the dopings of 10¹⁷ to 10²¹ per cm³ that give the coefficient the carriers' own sign, and leave the Fermi level within 0.5 eV of the gap. At 300 K its coefficient is under 100 μV/K in size, so the carriers' own conduction of heat would leave a poor thermoelectric."]}, "run_times": {"this_property": ["r²SCAN+SOC single point with band energies, 3 runs (18 atoms, 36 k-points): from 41 s (bands at 27 k-points) to 92 s (bands at 37 k-points) on 16 vCPUs (Intel Xeon), summing to 3.1 min.", "r²SCAN+SOC single point with band energies, 2 runs (18 atoms, 36 k-points, bands at 181 k-points): 4.0 to 4.3 min each on 16 vCPUs (Intel Xeon).", "BoltzTraP2, band interpolation and Boltzmann transport, 3 runs (18 atoms, 10 bands): from 10 s (456 irreducible k-points) to 12 s (245 irreducible k-points) on 4 vCPUs (Intel Xeon), summing to 32 s.", "BoltzTraP2, band interpolation and search for valleys (18 atoms, 10 bands, 100 irreducible k-points): 2 s on 4 vCPUs (AMD EPYC).", "Together these used 3.1 vCPU-hours."]}}